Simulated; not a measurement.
{"series": "decomposition of an adsorbed fragment, as the site changes (reaction: AsH* → As* + H*; crystal: Si₀.₅Ge₀.₅; face: (001)-2×1; cover of the other sites: none; strain: that of growth on Si)", "what_changes": "the site", "about": "These values are gathered from the members' own records, and the series may have further members that aren't given here. A pair of members is compared in the methods that have both. The methods disagree on it if two put it in opposite orders, each by more than any stated margin, and it's otherwise too close to tell if one is within that margin. Signs are counted likewise. A percentage is null where the mean size is within the margin. Agreement between methods doesn't show that they're right.", "quantities": [{"quantity": "the reaction energy, in eV", "methods_and_checks": ["Plane-wave PAW DFT on slabs in the DFT code, with no zero-point terms. A learned potential proposed the structures, r²SCAN+rVV10 converged them, and any other method is a single point on those. This sort of step missed our check against measurements. Against a barrier that we estimated from the measured lifetime of SiH₃ on Si(001) and an assumed prefactor, with zero-point terms added and the lowest of our mechanisms, r²SCAN+rVV10 was 0.34 eV too low (36% of its size). On the same structures the error was 0.34 eV (37%) in HSE06-D3(BJ), 0.53 eV (56%) in rev-vdW-DF2, 0.40 eV (43%) in RPBE. RPBE has no dispersion term, so can put a state that dispersion binds, as it does a large adsorbed molecule, far too high. The methods' agreement is therefore also counted without it."], "members": [{"member": "bridging neighbouring atoms of two dimers in one row (Si and Si)", "note": "Its own record lists a doubt.", "r²SCAN+rVV10": -0.42, "HSE06-D3(BJ)": -0.29, "rev-vdW-DF2": -0.34, "RPBE": -0.24}, {"member": "bridging the two atoms of one dimer (Si and Si)", "r²SCAN+rVV10": -0.13, "HSE06-D3(BJ)": 0.02, "rev-vdW-DF2": -0.07, "RPBE": -0.08}], "agreement": {"margin": 0.03, "all methods but RPBE": {"on_each_member's_sign": {"agree": 1, "disagree": 0, "too_close_to_tell": 1}, "on_each_pair's_order": {"agree": 1, "disagree": 0}}, "all methods": {"on_each_member's_sign": {"agree": 1, "disagree": 0, "too_close_to_tell": 1}, "on_each_pair's_order": {"agree": 1, "disagree": 0}}, "HSE06-D3(BJ) against r²SCAN+rVV10": {"on_each_member's_sign": {"agree": 1, "disagree": 0, "too_close_to_tell": 1}, "on_each_pair's_order": {"agree": 1, "disagree": 0}, "mean_difference": 0.14, "mean_absolute_difference_as_percent_of_the_mean_size": 50.9, "mean_absolute_difference_in_changes_between_members_as_percent_of_their_mean_size": 6.9}, "rev-vdW-DF2 against r²SCAN+rVV10": {"on_each_member's_sign": {"agree": 2, "disagree": 0}, "on_each_pair's_order": {"agree": 1, "disagree": 0}, "mean_difference": 0.07, "mean_absolute_difference_as_percent_of_the_mean_size": 25.5, "mean_absolute_difference_in_changes_between_members_as_percent_of_their_mean_size": 6.9}, "RPBE against r²SCAN+rVV10": {"on_each_member's_sign": {"agree": 2, "disagree": 0}, "on_each_pair's_order": {"agree": 1, "disagree": 0}, "mean_difference": 0.115, "mean_absolute_difference_as_percent_of_the_mean_size": 41.8, "mean_absolute_difference_in_changes_between_members_as_percent_of_their_mean_size": 44.8}}}]}